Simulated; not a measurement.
{"formula": "Rb2Ga3", "space_group": "I4/mmm", "property": "band gap", "method": {"name": "HSE06, without phonons or spin–orbit coupling, but for the values that name the coupling", "program": "dft", "known_error": "In our tests on 27 semiconductors to which it gave under 1 eV, HSE06 missed the measured gap by 0.2 eV on average."}, "notes": ["HSE06's band edges were sought on its k-mesh, at points where the ground state's bands lie at or near their edges, and where its own levels pointed to a narrower gap. So a place that symmetry doesn't fix is usually taken from those bands, and is only rough.", "Coordinates of k are in the reciprocal axes of the conventional cell."], "structure": {"cell": {"a": 6.167, "c": 15.518}, "sites": [["Rb", "4d", 0, 0.5, 0.25], ["Rb", "4e", 0, 0, 0.3901], ["Ga", "4e", 0, 0, 0.1311], ["Ga", "8i", 0.2931, 0, 0]], "relaxed_in": "r²SCAN", "starting_structure": "a calculated one, made by putting other elements into a structure from the Materials Project or the Crystallography Open Database and relaxing it with the learned potential PET-OMat"}, "values": {"band_gap_eV": 0.5, "gap_type": "indirect", "valence_top_at": "zone-boundary point k = (0.5, 0.5, 0)", "conduction_bottom_at": "Γ", "least_direct_gap_eV": 0.61, "least_direct_gap_at": "near k = (0.54, 0.46, 0)", "band_gap_with_spin_orbit_eV": 0.5}, "ground_state": {"method": "r²SCAN", "program": "dft", "energy_above_hull_meV_per_atom": 0, "band_gap_eV": 0.34, "magnetic_order": "none"}, "notes_on_the_results": {"notes": ["Spin–orbit coupling doesn't change the gap in r²SCAN on this structure, and so is taken not to change HSE06's."]}, "run_times": {"this_property": ["HSE06 single point with band energies (10 atoms, 75 k-points, bands at 5 k-points): 22 s on 16 vCPUs (Intel Xeon).", "r²SCAN+SOC single point with band energies (10 atoms, 75 k-points, with a search for the band edges over many further k-points): 11 s on 16 vCPUs (Intel Xeon).", "Together these used 8.8 vCPU-minutes.", "Of these, the runs added for a study of the band edges with spin–orbit coupling (methods run: r²SCAN+SOC) used 2.9 vCPU-minutes.", "A calculation may also rest on runs that weren't added for it."]}}